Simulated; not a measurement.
{"film": "amorphous In–Ga–Zn oxide (In:Ga:Zn = 1:2:1)", "defect": "an oxygen vacancy", "method": "Plane-wave PAW DFT in VASP 6.6.1, with the potentials In_d, Ga_d_GW, Zn, O and H, at 450 eV, in a periodic amorphous cell of about 72 metal atoms, made self-consistent at the one k-point (¼, ¼, ¼). Each run begins with a rough one in PBEsol, which in a charged cell gives a BRMIX warning, as it starts from neutral atoms. Every run is a single point at a structure that r²SCAN relaxed in our DFT code, in a cell that a learned potential had quenched. A defect's structure is a minimum from a search about one site. It needn't be the lowest there, nor its charge the stable one. The cell has one defect for about 100 O, and a uniform background cancels any charge. Its O are matched to the perfect film's by the least movement, which also names any vacant site, and a distance from the defect is from the nearest of that site and its H. r²SCAN and LAK are meta-GGAs, and HSE06 is a screened hybrid. A quadrupole coupling, as NMR sees it, is C_Q = eQV_zz/h, where V_zz is the largest principal value in size of the electric field gradient at the nucleus, with the atoms at rest and no spin. η is that tensor's asymmetry, from 0 to 1, and near 1 the sign of C_Q means little. Q is 2.85783 for ²H, −25.58 for ¹⁷O, 772 for ¹¹⁵In, 107 for ⁷¹Ga and 122 for ⁶⁷Zn, in mb (Pyykkö, Mol. Phys. 116, 1328, 2018), the last good to 8%. The cores are frozen, so their polarisation is left out. The atoms described are any H, any hydroxyl's O, the nearest metal to any H on metal and, where electrons are trapped, the nearby metal or pair of metals whose spheres gain most s electrons in r²SCAN. Beside an H, those must also match the metals that hold the electrons in our DFT code. If that leaves no O or no metal, the most changed one is added, which is that within 4 Å whose 1s level the defect moves most, up or down. In, Ga and Zn count as bonded to O within 2.65, 2.35 and 2.5 Å, and to H within 2.45, 2.2 and 2.25, and H to O within 1.3.", "film's_making": "The film is modelled by 8 cubic, periodic and stoichiometric cells of 171 atoms, with no surface and no hydrogen of their own. A learned potential cooled each from a melt, at 10 K/ps from 1,900 to 700 K, at no pressure. r²SCAN relaxed the cells to zero pressure, though a cube keeps a shear stress of about 1 GPa, and aged them: it put a vacancy (neutral, and +2) or a proton at each O, or a hydride beside each metal atom, relaxed, undid that and relaxed again, and kept any form that was over 0.04 eV lower with no O–O or metal–metal bond. A wider search can still find lower ones. A sputtered or ALD film isn't made so, and its structure may differ.", "known_errors": "Against PySCF's r²SCAN with all electrons in 11 small molecules, the gradients at In, Ga and Zn were on average 10 to 12% too small with the usual potentials, and 2 to 4% with semicore ones, which free the next s and p shells. With either they were about 4% too small at O, and 3% too large at H. In four cells of amorphous InGaZnO₄, semicore potentials raised In's by 10%, Ga's by 9% and Zn's by 4%. No value here is corrected for that. In five defects' cells with the usual potentials, a cutoff of 600 eV or four k-points moved an element's in r²SCAN by under 1% on average. No larger cell was tried, and no second code has repeated a film.", "lab_check": "Against seven measured couplings of Zn, Ga and O in crystalline oxides and hydroxides, r²SCAN's median miss was 20%, which misses our bar of 15%, LAK's 20% and HSE06's 18%. r²SCAN's were 20 to 26% too small at three Ga, 43% at the one Zn, and up to 17% too large at three O. With semicore potentials, which we tried afterwards, its median miss was 18%. We found none at In or H, or in a film.", "series": "Quadrupole couplings: oxygen vacancies in amorphous In–Ga–Zn oxide (In:Ga:Zn = 1:2:1)", "cell": {"name": "cell 3, site 125", "atoms_with_no_defect": "In18 Ga36 Zn18 O99", "side_Å": 12.83, "film's_density_g/cm³": 5.66}, "charge": "0", "metals_about_the_vacant_site_in_the_perfect_film": "Ga2Zn", "atoms_within_4_Å_of_the_defect_or_described_below,_by_their_numbers_in_this_cell,_xyz_in_Å": "the vacant site: 0.00 0.00 0.00; Ga 40: -1.28 0.12 -0.79; Ga 31: 0.97 -1.13 -0.59; Zn 55: 0.71 -0.05 1.98; O 79: 1.83 -1.31 1.04; O 90: -2.90 0.20 0.23; O 116: -0.40 1.49 2.51; O 122: -1.45 1.63 -2.04; O 162: 2.60 1.45 0.47; O 74: 0.35 -2.82 -1.11; O 139: -1.81 -0.90 -2.33; O 132: 2.24 -0.90 -1.94; O 85: 1.47 1.90 -2.34; O 143: -0.41 -1.43 3.03; O 141: -1.69 2.90 0.48; Zn 56: -2.39 1.67 1.81; Ga 33: 2.13 2.69 -0.78; Zn 57: -0.29 -2.32 -2.83; O 148: -2.51 -2.50 1.04; In 6: 0.05 3.37 1.59; Zn 64: -0.93 -3.06 2.06", "nuclei": [{"nucleus": "¹⁷O of atom 79", "is": "the most changed O within 4 Å", "neighbours_(and_how_many_O_each_metal_has)": "Ga at 1.86 Å (3 O), Ga at 1.89 Å (5 O), Zn at 1.93 Å (4 O)", "from_the_defect_Å": 2.48, "in_the_perfect_film": "Ga at 1.82 Å (4 O), Ga at 1.84 Å (5 O), Zn at 2.05 Å (5 O)", "moved_from_there_Å": 0.18, "in_the_perfect_film_in_r²SCAN": {"C_Q_MHz": 4.84, "η": 0.84}, "C_Q_MHz": {"r²SCAN": -5.43, "LAK": -5.18, "HSE06": -5.6}, "η": {"r²SCAN": 1.0, "LAK": 0.98, "HSE06": 0.99}}, {"nucleus": "⁷¹Ga of atom 40", "is": "a metal with a share of the trapped electrons", "neighbours": "O at 1.92, 1.93 and 1.96 Å; nearest metal Ga at 2.58 Å", "from_the_defect_Å": 1.51, "in_the_perfect_film": "O at 1.79, 1.84, 1.89 and 1.89 Å; nearest metal Ga at 2.84 Å", "moved_from_there_Å": 0.33, "s_electrons_gained_in_r²SCAN": 0.1, "in_the_perfect_film_in_r²SCAN": {"C_Q_MHz": 19.4, "η": 0.58}, "C_Q_MHz": {"r²SCAN": -22.1, "LAK": -23.6, "HSE06": -23.2}, "η": {"r²SCAN": 0.61, "LAK": 0.58, "HSE06": 0.61}}, {"nucleus": "⁷¹Ga of atom 31", "is": "a metal with a share of the trapped electrons", "neighbours": "O at 1.86, 1.87 and 1.87 Å; nearest metal Ga at 2.58 Å", "from_the_defect_Å": 1.6, "in_the_perfect_film": "O at 1.82, 1.83, 1.85 and 1.85 Å; nearest metal Zn at 2.80 Å", "moved_from_there_Å": 0.32, "s_electrons_gained_in_r²SCAN": 0.05, "in_the_perfect_film_in_r²SCAN": {"C_Q_MHz": -12.1, "η": 0.72}, "C_Q_MHz": {"r²SCAN": 6.2, "LAK": 6.7, "HSE06": 6.4}, "η": {"r²SCAN": 0.42, "LAK": 0.06, "HSE06": 0.39}}], "other_atoms_within_4_Å": {"columns": "the atom (and its neighbours), its distance from the defect in Å, C_Q in MHz in the perfect film in r²SCAN, the same here in r²SCAN, LAK and HSE06, and η here in r²SCAN", "rows": ["Zn 55 (4 O, was 5 O) 2.11 17.6 -25.3 -25.7 -26.5 0.23", "O 90 (Ga3Zn) 2.92 4.15 4.02 3.86 4.12 0.79", "O 116 (In2Zn2) 2.94 1.83 2.09 2.04 2.13 0.30", "O 122 (Ga3) 2.98 4.47 4.38 4.17 4.50 0.32", "O 162 (InGaZn) 3.01 4.22 -3.99 -3.76 -4.19 0.87", "O 74 (GaZn2) 3.05 5.15 5.02 4.72 5.17 0.32", "O 139 (InGa2Zn) 3.08 0.67 1.51 1.45 1.56 0.49", "O 132 (InGa2) 3.09 5.31 5.30 4.99 5.49 0.51", "O 85 (Ga3) 3.35 5.80 5.72 5.42 5.89 0.12", "O 143 (InGaZn2) 3.37 -2.24 -2.01 -1.98 -2.03 0.95", "O 141 (InGaZn) 3.39 4.78 4.95 4.62 5.14 0.77", "Zn 56 (5 O) 3.44 16.4 20.0 20.4 20.3 0.81", "Ga 33 (4 O) 3.52 20.1 20.3 20.3 21.1 0.71", "Zn 57 (4 O) 3.67 -24.7 -24.8 -25.1 -26.1 0.94", "O 148 (Ga2Zn) 3.69 6.13 6.15 5.82 6.29 0.55", "In 6 (5 O) 3.73 253 233 230 246 0.41", "Zn 64 (4 O) 3.80 -15.7 -16.2 -16.4 -16.9 0.89"]}, "run_times": ["r²SCAN ground state, with core levels and field gradients, in VASP, 2 runs (170 to 171 atoms): 559 to 829 s each on 16 vCPUs (Intel Xeon).", "LAK ground state, with core levels and field gradients, in VASP (170 atoms): 614 s on 16 vCPUs (AMD EPYC).", "HSE06 ground state, with core levels and field gradients, in VASP (170 atoms): 2,778 s on 16 vCPUs (Intel Xeon)."]}